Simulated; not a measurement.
{"formula": "LaPd2SiP", "space_group": "I4mm", "property": "electric field gradients and quadrupole couplings", "method": {"name": "r²SCAN", "program": "dft", "known_error": "In our tests on 74 crystals, 83 quadrupole couplings of various elements lay typically 10% from the measured ones, and within 25% four times in five, though small ones can be far off."}, "notes": ["The gradients are for atoms at rest. Vzz is the tensor's principal value of largest size. A coupling is the size of eQVzz/h, for the isotope's tabulated quadrupole moment Q (Stone, IAEA, INDC(NDS)-0833, 2021)."], "caution": "Some of these results are doubtful; see the notes after them.", "structure": {"cell": {"a": 4.227, "c": 10.041}, "sites": [["La", "2a", 0, 0, 0], ["Pd", "4b", 0, 0.5, 0.2502], ["Si", "2a", 0, 0, 0.3755], ["P", "2a", 0, 0, 0.606]], "relaxed_in": "r²SCAN", "starting_structure": "a calculated one from the Open Quantum Materials Database"}, "values": {"sites": {"La": {"Vzz_1e21_V_per_m2": -0.91, "asymmetry": 0.0, "Vzz_axis": "along c", "isotope": "139La", "quadrupole_coupling_size_MHz": 4.53, "highest_NQR_line_MHz": 0.971}, "Pd": {"Vzz_1e21_V_per_m2": null}, "Si": {"Vzz_1e21_V_per_m2": 1.91, "asymmetry": 0.0}, "P": {"Vzz_1e21_V_per_m2": 3.81, "asymmetry": 0.0}}}, "ground_state": {"method": "r²SCAN", "program": "dft", "energy_above_hull_meV_per_atom": 75, "magnetic_order": "none"}, "notes_on_the_results": {"notes": ["In 10²¹ V/m², Vzz comes out as −1.73 (asymmetry 0.22) at Pd. That isn't given as a value, since it's what is left of large parts that cancel, on which our codes have disagreed.", "At Si and P, a coarser mesh of k-points may change the gradient by up to a quarter, or by 0.04 × 10²¹ V/m² where it is small."]}, "run_times": {"this_property": ["r²SCAN single point with electric field gradients, 2 runs (5 atoms): 20 s (2,025 k-points) and 38 s (4,608 k-points) on 4 vCPUs (AMD EPYC)."]}}